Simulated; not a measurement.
{"formula": "Na5InS4", "space_group": "P2_1/m", "property": "relaxed structure and formation energy", "method": {"name": "r²SCAN", "program": "dft", "known_error": "On compounds other than oxides and halides in our tests, it missed measured formation enthalpies by 0.06 eV per atom and volumes by 1.6% on average. Its competing phases and elements may have used any of our builds. Put on one zero, their energies agreed within 0.13 meV per atom in nine of ten, but about one magnetic run in fifty ended in another state."}, "notes": ["A learned potential took the relaxation's first steps, and DFT finished it. No distortion of lower symmetry was looked for, except any that an order of spins or orbitals brings, so the crystal may be unstable against one.", "The hull is built from a list of measured and predicted phases of these elements, in the same method. Most of those were relaxed by a learned potential and then loosely by DFT, which in a few left the potential's cell as it was.", "A label such as Na1 counts that element's sites, in the structure's order.", "The formation energy is relative to bcc Na, tetragonal In and orthorhombic S₈.", "Our list of phases has no other structure of this formula, so none was compared.", "The gap in r²SCAN is typically 20 to 30% too narrow, by our tests."], "values": {"formation_energy_eV_per_atom": -1.23, "energy_above_hull_meV_per_atom": 0, "cohesive_energy_eV_per_atom": 3.19, "band_gap_eV": 2.6, "gap_is_direct": true, "least_direct_gap_eV": 2.6, "density_g_per_cm3": 2.56, "volume_Å3_per_atom": 23.21, "magnetic_order": "none", "dimensions_of_bonding": 3, "is_polar": false, "nearest_neighbours_Å": {"In–S": 2.47, "Na–S": 2.69}, "neighbours": {"Na1": "6 S (2 at 2.88, 2 at 3.04 and 2 at 3.17 Å) [NaS₆ octahedron, uneven bonds, angles 84 to 96°]", "Na2": "5 S (1 at 2.86, 2 at 2.90 and 2 at 3.14 Å) [NaS₅ square pyramid; 1 more S at 3.69 Å]", "Na3 and Na4": "4 S at 2.69 to 2.91 Å [NaS₄ tetrahedron, angles 93 to 122°]", "In": "4 S (1 at 2.47, 1 at 2.49 and 2 at 2.50 Å) [InS₄ tetrahedron]", "S1 and S3": "1 In at 2.49 to 2.50 Å and 6 Na at 2.69 to 3.17 Å", "S2": "1 In at 2.47 Å and 5 Na (2 at 2.71, 2 at 2.88 and 1 at 2.91 Å)"}, "shortest_distances_of_other_pairs_Å": {"Na–Na": 3.3, "Na–In": 3.33}, "lowest_mixture_of_other_formulas": [{"formula": "Na3InS3", "space_group": "C2/c", "share_of_atoms": 0.7, "formation_energy_eV_per_atom": -1.19, "structure_is_from": "the Materials Project"}, {"formula": "Na2S", "space_group": "Fm-3m", "share_of_atoms": 0.3, "formation_energy_eV_per_atom": -1.274, "structure_is_from": "the Materials Project"}], "energy_above_that_mixture_meV_per_atom": -15}, "structure": {"cell": {"a": 6.77, "b": 8.768, "c": 7.821, "beta": 91.11}, "sites": [["Na", "2a", 0, 0, 0], ["Na", "2e", 0.0261, 0.25, 0.4726], ["Na", "2e", 0.331, 0.25, 0.8393], ["Na", "4f", 0.3436, 0.5202, 0.335], ["In", "2e", 0.6391, 0.25, 0.1765], ["S", "2e", 0.2714, 0.25, 0.1788], ["S", "2e", 0.7596, 0.25, 0.8798], ["S", "4f", 0.233, 0.5187, 0.6716]], "relaxed_in": "r²SCAN", "before_relaxation": {"source": "a calculated one from the Materials Project", "space_group": "P2_1/m", "cell": {"a": 6.762, "b": 8.752, "c": 7.812, "beta": 91.03}, "sites": [["Na", "2a", 0, 0, 0], ["Na", "2e", 0.0253, 0.25, 0.4714], ["Na", "2e", 0.331, 0.25, 0.8391], ["Na", "4f", 0.3436, 0.5204, 0.3348], ["In", "2e", 0.6393, 0.25, 0.1761], ["S", "2e", 0.2712, 0.25, 0.1785], ["S", "2e", 0.7598, 0.25, 0.8791], ["S", "4f", 0.2333, 0.5184, 0.6717]]}}, "notes_on_the_results": {"notes": ["Through its 4 to 6 S, each Na shares edges with 4 to 8 Na and 1 to 2 In, and corners with 9 to 12 Na (Na–S–Na 78 to 164°) and 2 to 3 In. Through its 4 S, In shares edges with 6 Na, and corners with 11 Na.", "The relaxed crystal is itself among the listed phases, one from the Materials Project, and the Materials Project or the COD lists a sample in its space group.", "No moments survive from a start with parallel spins.", "The band gap is direct, at Γ."]}, "run_times": {"relaxation_and_ground_state": ["r²SCAN single point (20 atoms, 24 k-points, spin-polarised): 20 s on 4 vCPUs (AMD EPYC).", "r²SCAN single point (20 atoms, 90 k-points): 11 s on 16 vCPUs (AMD EPYC).", "r²SCAN relaxation (20 atoms, 24 k-points, 5 steps): 11 s on 16 vCPUs (AMD EPYC).", "r²SCAN single point with band energies (20 atoms, 24 k-points, bands at 64 k-points): 10 s on 16 vCPUs (AMD EPYC).", "r²SCAN single point with band energies (20 atoms, 24 k-points, bands at 5 k-points): 17 s on 4 vCPUs (AMD EPYC).", "Together these used 11 vCPU-minutes."]}}